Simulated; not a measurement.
{"formula": "Pd8Sn", "space_group": "I4/mmm", "property": "relaxed structure and formation energy", "method": {"name": "r²SCAN", "program": "dft", "known_error": "On alloys and other crystals with few anions or none in our tests, it missed measured formation enthalpies by 0.05 eV per atom and volumes by 1.5% on average. Its competing phases and elements may have used one too. Put on one zero, their energies agreed within 0.13 meV per atom in nine of ten, but about one magnetic run in fifty ended in another state."}, "notes": ["A learned potential took the relaxation's first steps, and DFT finished it. No distortion of lower symmetry was looked for, except any that an order of spins or orbitals brings, so the crystal may be unstable against one.", "The values with spin–orbit coupling rest on a further run, with no atom moved. All the others leave it out.", "The hull is built from a list of measured and predicted phases of these elements, in the same method. Most of those were relaxed by a learned potential and then loosely by DFT, which in a few left the potential's cell as it was.", "In our tests the cohesive energies of 22 transition metals missed by 0.4 eV per atom on average, and a compound carries its elements' errors in proportion.", "The states at the Fermi level are averaged over about 0.1 eV.", "A label such as Pd1 counts that element's sites, in the structure's order.", "Our list of phases has no other structure of this formula, so none was compared.", "r²SCAN puts grey tin, the reference for Sn, about 0.1 eV per atom too far below white tin, the metal (against the real difference in Mehl et al., arXiv:2010.07168). So a metal's formation energy can be about 0.1 eV too high for each Sn atom, as our fit to measured intermetallics also finds, with a wide scatter. That changes its energy above the hull only where elemental Sn is a competing phase."], "structure": {"cell": {"a": 8.348, "c": 3.967}, "sites": [["Pd", "8h", 0.333, 0.333, 0], ["Pd", "8i", 0.3341, 0, 0], ["Sn", "2a", 0, 0, 0]], "relaxed_in": "r²SCAN", "before_relaxation": {"source": "a calculated one from the Alexandria database", "space_group": "I4/mmm", "cell": {"a": 8.426, "c": 4.009}, "sites": [["Pd", "8h", 0.3327, 0.3327, 0], ["Pd", "8i", 0.334, 0, 0], ["Sn", "2a", 0, 0, 0]]}}, "values": {"formation_energy_eV_per_atom": -0.241, "energy_above_hull_meV_per_atom": 1, "cohesive_energy_eV_per_atom": 4.25, "band_gap_eV": 0.0, "states_at_fermi_level_per_eV_per_atom": 0.98, "unenhanced_sommerfeld_coefficient_mJ_per_K2_per_mol_of_atoms": 2.31, "density_g_per_cm3": 11.65, "volume_Å3_per_atom": 15.36, "magnetic_order": "none", "formation_energy_with_spin_orbit_eV_per_atom": -0.239, "band_gap_with_spin_orbit_eV": 0.0, "states_at_fermi_level_with_spin_orbit_per_eV_per_atom": 0.97, "dimensions_of_bonding": 3, "is_polar": false, "nearest_neighbours_Å": {"Pd–Pd": 2.77, "Pd–Sn": 2.79}, "neighbours": {"Pd1": "10 Pd (2 at 2.78, 4 at 2.79 and 4 at 2.80 Å) and 2 Sn at 2.80 Å [cuboctahedron]", "Pd2": "11 Pd at 2.77 to 2.80 Å and 1 Sn at 2.79 Å [cuboctahedron]", "Sn": "12 Pd (4 at 2.79 and 8 at 2.80 Å) [cuboctahedron]"}, "shortest_distances_of_other_pairs_Å": {"Sn–Sn": 3.97}, "lowest_mixture_of_other_formulas": [{"formula": "Pd13Sn2", "space_group": "P-1", "share_of_atoms": 0.833, "formation_energy_eV_per_atom": -0.291, "structure_is_from": "OQMD"}, {"formula": "Pd", "share_of_atoms": 0.167}], "energy_above_that_mixture_meV_per_atom": 1}, "notes_on_the_results": {"notes": ["The formation energy is relative to fcc Pd (ferromagnetic in r²SCAN, unlike the real metal; the moments lower it by about 10 meV per atom) and grey Sn.", "The relaxed crystal is itself among the listed phases, one from Alexandria.", "No lower state came from starting with parallel or opposed spins."]}, "run_times": {"relaxation_and_ground_state": ["The learned potential PET-MAD, first guess at the structure, which DFT may not use (9 atoms): 12 s on 4 vCPUs (AMD EPYC).", "r²SCAN single point, 7 runs (9 atoms): from 9 s (320 k-points, light settings) to 19 s (320 k-points, spin-polarised, light settings) on 4 vCPUs (AMD EPYC), summing to 1.8 min.", "r²SCAN single point, 5 runs (spin-polarised, light settings): from 9 s to 11 s (both of those: 9 atoms, 320 k-points) on 16 vCPUs (AMD EPYC), summing to 51 s.", "r²SCAN relaxation (9 atoms, 320 k-points, 5 steps): 18 s on 4 vCPUs (AMD EPYC).", "r²SCAN relaxation (9 atoms, 648 k-points, 5 steps): 9 s on 16 vCPUs (AMD EPYC).", "r²SCAN single point with band energies (9 atoms, 320 k-points, bands at 159 k-points): 7 s on 16 vCPUs (AMD EPYC).", "r²SCAN single point with density of states (9 atoms, 192 k-points, 1,536-point k-mesh for the density of states): 23 s on 4 vCPUs (AMD EPYC).", "r²SCAN+SOC single point with density of states (9 atoms, 192 k-points, 1,536-point k-mesh for the density of states): 23 s on 16 vCPUs (AMD EPYC).", "Together these used 35 vCPU-minutes."]}}